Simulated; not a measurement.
{"formula": "Ca3Au2Pb3", "space_group": "P-62m", "property": "electric field gradients and quadrupole couplings", "method": {"name": "r²SCAN", "program": "dft", "known_error": "These runs use's own PAW data, which differ from the ground state's."}, "notes": ["The gradients are for atoms at rest. Vzz is the tensor's principal value of largest size. A coupling is the size of eQVzz/h, for the isotope's tabulated quadrupole moment Q (Stone, IAEA, INDC(NDS)-0833, 2021).", "Spin–orbit coupling is left out, which can move the gradients at and beside Au and Pb. In our tests it moved some heavy elements' by next to nothing, and Bi's in Bi₂Se₃ by over half.", "We haven't compared a gradient at Pb with measurement, so the known error doesn't cover it."], "caution": "Some of these results are doubtful; see the notes after them.", "values": {"sites": {"Ca": {"Vzz_1e21_V_per_m2": 1.38, "asymmetry": 0.21, "isotope": "43Ca", "quadrupole_coupling_size_MHz": 1.36, "highest_NQR_line_MHz": 0.291}, "Au": {"Vzz_1e21_V_per_m2": 32.4, "asymmetry": 0.0, "Vzz_axis": "along c", "isotope": "197Au", "quadrupole_coupling_size_MHz": 429, "highest_NQR_line_MHz": 214}, "Pb": {"Vzz_1e21_V_per_m2": -25.2, "asymmetry": 0.12}}}, "structure": {"cell": {"a": 8.103, "c": 3.736}, "sites": [["Ca", "3f", 0.3967, 0, 0], ["Au", "2d", "1/3", "2/3", 0.5], ["Pb", "3g", 0.7483, 0, 0.5]], "relaxed_in": "r²SCAN", "starting_structure": "a calculated one from the Alexandria database"}, "ground_state": {"method": "r²SCAN", "program": "dft", "energy_above_hull_meV_per_atom": 3, "magnetic_order": "none"}, "notes_on_the_results": {"notes": ["By Löwdin's projections in the DFT code, Au's d orbitals hold 9.68 electrons, and dxy + dx²−y² − (dxz + dyz)/2 − dz² is −0.03, with z along the axis of Vzz. These counts move charge from anions to cations, so they compare only between sites with like neighbours, and to about 0.03 electron. A positive imbalance makes Vzz more positive, but uneven p orbitals, which aren't counted, often outweigh it.", "The gradient at Au is less sure than the known error says. Those of linear gold(I) were 11 to 38% too small, and those of square-planar gold(III) up to 1.9 mm/s off, most of all where the measured one is near zero.", "At Ca and Pb, a coarser mesh of k-points may change the gradient by up to a quarter, or by 0.04 × 10²¹ V/m² where it is small."]}, "run_times": {"this_property": ["r²SCAN single point with electric field gradients (8 atoms, 2,200 k-points): 50 s on 4 vCPUs (Intel Xeon).", "r²SCAN single point with electric field gradients on a coarser k-mesh as a check (8 atoms, 1,088 k-points): 32 s on 4 vCPUs (Intel Xeon).", "r²SCAN single point (8 atoms, 468 k-points): 50 s on 4 vCPUs (Intel Xeon).", "Together these used 8.8 vCPU-minutes."]}}